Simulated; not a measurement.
{"formula": "CsSc2Br6", "space_group": "C2/m", "property": "orbital make-up of the electronic states", "method": {"name": "r²SCAN+rVV10, with Löwdin's projections of the states", "program": "our DFT code", "known_error": "In our tests on 61 crystals, our DFT code and VASP agreed within 0.05 eV on a centre and 1 point on a share nine times in ten, but another choice of orbitals often changes a share by 10 to 60% of itself, and typically moves a centre by 0.1 eV, or by 0.3 for an early metal's d and 0.7 for a metal's p."}, "notes": ["Our DFT code projects the states on free atoms' orbitals, made orthogonal by Löwdin's method, and our own script averages over energy, so counts and shares are approximate.", "A shell's centre is the mean energy of the middle 80% of its filled states, over all its element's atoms, and its marks are the means around their 10% and 90% points. Its count includes its share of the bonds, so a formally empty shell has one too.", "Energies are from the valence-band top, and states are counted down to −17 eV. A shell may have gaps between its marks, so its centre is a mean and needn't be a level. Weight in a distant band can pull a mark far out, and the centre too.", "The shares of the highest filled and the lowest empty state are means over any states that are degenerate with them. Those within 0.3 eV can differ, since a flatter band nearby can outweigh that state.", "The rest of the states lies in shells that aren't named, such as most elements' outer s, or in no orbital, as between the atoms. Most metals' empty p shells aren't projected on, so their neighbours' counts and shares take in part of that weight.", "The empty d shell of Cs isn't projected on, so the other atoms' shares take in part of that weight.", "The d shell of Sc is wide enough to take in part of the neighbours' states, so its weight in the filled states can be too high.", "These states are calculated without spin–orbit coupling, which would split Br 4p and Cs 5p.", "The remaining notes are on the crystal's structure and ground state.", "Without a U, the gap in r²SCAN+rVV10 of a compound with moments on an open d shell can be several times too narrow.", "r²SCAN+rVV10 can choose the wrong magnetic order, or give one to a crystal that really has none."], "structure": {"cell": {"a": 6.8, "b": 11.551, "c": 8.437, "beta": 93.12}, "sites": [["Cs", "2a", 0, 0, 0], ["Sc", "4h", 0, 0.3486, 0.5], ["Br", "4i", 0.3724, 0, 0.7086], ["Br", "8j", 0.164, 0.1761, 0.3235]], "relaxed_in": "r²SCAN+rVV10", "starting_structure": "a calculated one from the Alexandria database"}, "values": {"filled_shells": {"Cs 5p": {"electrons_per_atom": 6.0, "centre_eV": -9.84, "lower_mark_eV": -9.9, "upper_mark_eV": -9.8}, "Sc 3d": {"electrons_per_atom": 1.7, "centre_eV": null, "lower_mark_eV": null, "upper_mark_eV": 0.0}, "Br 4p": {"electrons_per_atom": 5.5, "centre_eV": -4.52, "lower_mark_eV": -5.7, "upper_mark_eV": -3.5}}, "shares_within_0.3_eV_of_the_valence_band_top_percent": {"Sc 3d": 88, "Br 4p": 8, "the rest": 4}, "shares_within_0.3_eV_of_the_conduction_band_bottom_percent": {"Sc 3d": 88, "Br 4p": 8, "the rest": 4}, "shares_of_the_highest_filled_state_percent": {"Sc 3d": 88, "Br 4p": 9, "the rest": 3}, "shares_of_the_lowest_empty_state_percent": {"Sc 3d": 87, "Br 4p": 7, "the rest": 6}}, "ground_state": {"method": "r²SCAN+rVV10", "program": "our DFT code", "energy_above_hull_meV_per_atom": 41, "magnetic_order": "antiferromagnetic"}, "notes_on_the_results": {"notes": ["Part of Sc 3d lies far down, among the s bands, which pull its lower mark down to −10.1 eV, and can pull its centre too, which comes out at −3.76 eV, so neither is given as a value.", "The highest energy at which Cs 5p holds most of the states is −9.78 eV, and the next band begins 3.55 eV above that.", "The remaining notes are on the crystal's structure and ground state.", "The crystal's relaxation began in space group P-31m with 9 atoms in the primitive cell, and didn't keep that symmetry."]}, "run_times": {"this_property": ["Our DFT code, r²SCAN+rVV10 single point with density of states (18 atoms, 45 k-points, 324-point k-mesh for the density of states, spin-polarised): 40 s on 16 vCPUs (AMD EPYC)."]}}